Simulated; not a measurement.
{"formula": "Ce4Mg5Ge6", "space_group": "Cmc2_1", "property": "magnetic ground state among collinear orders", "method": {"name": "r²SCAN", "program": "dft", "known_error": "On compounds of Ce, Yb and the actinides in our tests, it told rightly whether a magnet has a net moment or is an antiferromagnet in 29 of 41, and gave moments to 30 of 43 that have no magnetic order. Its competing phases and elements may have used any of our builds. Put on one zero, their energies agreed within 0.13 meV per atom in nine of ten, but about one magnetic run in fifty ended in another state."}, "notes": ["The moments are spins alone, and a site's is that within a sphere whose radius is about 0.4 of its atom's shortest bond.", "A label such as Ce1 counts that element's sites, in the structure's order.", "r²SCAN leaves the 4f electron of trivalent Ce at the Fermi level, which can make an insulator a metal. A partly filled 4f shell has several states in r²SCAN, and a calculation can end in one that is up to 0.1 eV per atom above the lowest.", "r²SCAN can give a metal moments that are too large, or that the real one lacks, and can choose the wrong order.", "The moment on Ce is the spin alone, without the orbital moment, which opposes the spin and is usually larger."], "caution": "Some of these results are doubtful; see the notes after them.", "values": {"magnetic_order": "antiferromagnetic", "kind_of_order_is_decided_in_this_method": false, "net_moment_μB_per_formula_unit": 0.0, "site_moments_μB": {"Ce1": [1.04, -1.04], "Ce2": [1.02, -1.02], "Ce3": [1.01, -1.01], "Ce4": [0.98, -0.98]}}, "structure": {"cell": {"a": 4.485, "b": 20.024, "c": 16.055}, "sites": [["Ce", "4a", 0, 0.0108, 0], ["Ce", "4a", 0, 0.0309, 0.2628], ["Ce", "4a", 0, 0.1665, 0.8009], ["Ce", "4a", 0, 0.1758, 0.4418], ["Mg", "4a", 0, 0.1538, 0.1215], ["Mg", "4a", 0, 0.3011, 0.1192], ["Mg", "4a", 0, 0.3409, 0.7631], ["Mg", "4a", 0, 0.3507, 0.4793], ["Mg", "4a", 0, 0.4406, 0.1675], ["Ge", "4a", 0, 0.1146, 0.6185], ["Ge", "4a", 0, 0.2247, 0.9783], ["Ge", "4a", 0, 0.23, 0.2637], ["Ge", "4a", 0, 0.4292, 0.6249], ["Ge", "4a", 0, 0.4337, 0.8963], ["Ge", "4a", 0, 0.4445, 0.3491]], "relaxed_in": "r²SCAN", "starting_structure": "a calculated one from the Open Quantum Materials Database"}, "ground_state": {"method": "r²SCAN", "program": "dft", "energy_above_hull_meV_per_atom": 0}, "notes_on_the_results": {"notes": ["By their coarse meshes of k-points, the list's energies can be several meV off.", "The magnetic order is undecided, since the lowest states are too close to rank with confidence. One of them has a net moment of 1.0 μB per formula unit, and the values are for another. Spins are parallel out to 4.47 Å, and opposed in half of the Ce3–Ce4 pairs at 4.48 Å and in all of the Ce1–Ce1 pairs at 4.49 Å.", "This is the lowest state found from 57 collinear starts. The list's distances and energies, per Ce, are from rougher runs with fewer k-points, on the structure relaxed from parallel spins. The order that ends lowest has none of Ce1–Ce4 at 3.86 Å, none of Ce2–Ce3 at 4.02 Å, none of Ce1–Ce2 at 4.24 Å and all of Ce1–Ce1 at 4.48 Å opposed. With the two compared states relaxed and with the full k-points, this state lies 47 meV per Ce below the state that parallel spins led to. Some spins of a parallel start turned over by themselves, so there is no relaxed parallel state to compare with. One of the rougher runs did end with its spins parallel, at +15.9 on the list's scale. The list leaves out further states, from −28 up."]}}